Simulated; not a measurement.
{"formula": "Na2Tl(CO3)(PO4)", "space_group": "P2_1/m", "property": "effective masses", "method": {"name": "r²SCAN without spin–orbit coupling or phonons, as the bare bands' conductivity masses, averaged over each edge's carriers at 300 K", "program": "The DFT code and BoltzTraP2 26.3.1", "known_error": "We have no test on bands as narrow as its holes', whose masses depend strongly on the functional, and whose real carriers often hop as small polarons, while in our tests the electrons' masses of 12 semiconductors were 8% off HSE06's."}, "notes": ["A carrier's mass is the harmonic mean over directions.", "The distance to the next band is the least at one k-point, among the states within 0.1 eV of the edge.", "A density-of-states mass gives the effective density of states at 300 K, and can lie under the conductivity mass where a band isn't parabolic.", "Values are capped at 50 mₑ. A heavier mass is only rough, and the interpolation's noise can make it far too light.", "Coordinates of k are in the reciprocal axes of the conventional cell.", "The remaining notes are on the crystal's structure and ground state.", "The gap in r²SCAN is typically 20 to 30% too narrow, by our tests."], "values": {"electron_mass_mₑ": 0.77, "electron_masses_by_direction_mₑ": {"along b": 0.53, "at 5° from the normal to the bc plane": 0.75, "at 5° from c": 1.4}, "electron_density_of_states_mass_mₑ": 0.79, "effective_density_of_conduction_states_at_300_K_per_cm3": 1.8e+19, "conduction_bottom_at": "Γ", "distance_to_the_next_conduction_band_eV": 0.61, "hole_mass_mₑ": 28, "hole_masses_by_direction_mₑ": {"along a": 11, "along c": "over 50", "along b": "over 50"}, "hole_density_of_states_mass_mₑ": 24, "effective_density_of_valence_states_at_300_K_per_cm3": 2.9e+21, "valence_top_at": "zone-boundary point k = (0, 0, 0.5)", "distance_to_the_next_valence_band_eV": 0.0}, "structure": {"cell": {"a": 5.214, "b": 6.853, "c": 9.176, "beta": 90.68}, "sites": [["Na", "4f", 0.2341, 0.0019, 0.2874], ["Tl", "2e", 0.2261, 0.25, 0.8733], ["C", "2e", 0.2681, 0.25, 0.5777], ["P", "2e", 0.7218, 0.25, 0.0837], ["O", "2e", 0.042, 0.25, 0.6337], ["O", "2e", 0.3095, 0.25, 0.4437], ["O", "2e", 0.4214, 0.25, 0.0885], ["O", "2e", 0.4626, 0.25, 0.6722], ["O", "2e", 0.7976, 0.25, 0.9209], ["O", "4f", 0.1701, 0.5705, 0.8372]], "relaxed_in": "r²SCAN", "starting_structure": "a calculated one from the Materials Project"}, "ground_state": {"method": "r²SCAN", "program": "dft", "energy_above_hull_meV_per_atom": 17, "magnetic_order": "none"}, "notes_on_the_results": {"notes": ["The valence band comes within 0.02 eV of its top at Γ too.", "Holes, whose edge lies at the zone-boundary point k = (0, 0, 0.5): 10.7 mₑ along a, 100 along c and 200 along b, with a harmonic mean of 27.6. Their band comes within 0.02 eV of that edge at Γ, where the gap counts as direct. Their density-of-states mass, with all bands and valleys, is 23.6 mₑ. At the edge's own wavevector, the next band lies 0.01 eV lower. Among the states within 0.1 eV of the edge, that vertical distance falls to zero."]}, "run_times": {"this_property": ["r²SCAN single point with band energies, 5 runs (24 atoms, 36 k-points): from 6 s (bands at 52 k-points) to 28 s (bands at 320 k-points) on 16 vCPUs, summing to 1.8 min.", "r²SCAN single point with band energies (24 atoms, 36 k-points, bands at 1 k-point): 14 s on 4 vCPUs (Intel Xeon).", "BoltzTraP2, band interpolation and Boltzmann transport (24 atoms, 3 bands, 365 irreducible k-points): 3 s on 4 vCPUs (AMD EPYC).", "Together these used 29 vCPU-minutes."]}}